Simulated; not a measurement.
{"formula": "LaMg2GaSn", "space_group": "I4mm", "property": "relaxed structure and formation energy", "method": {"name": "r²SCAN", "program": "dft", "known_error": "On alloys and other crystals with few anions or none in our tests, it missed measured formation enthalpies by 0.05 eV per atom and volumes by 1.5% on average. Its competing phases and elements may have used any of our builds. Put on one zero, their energies agreed within 0.13 meV per atom in nine of ten, but about one magnetic run in fifty ended in another state."}, "notes": ["A learned potential took the relaxation's first steps, and DFT finished it. No distortion of lower symmetry was looked for, except any that an order of spins or orbitals brings, so the crystal may be unstable against one.", "The values with spin–orbit coupling rest on a further run, with no atom moved. All the others leave it out.", "The hull is built from a list of measured and predicted phases of these elements, in the same method. Most of those were relaxed by a learned potential and then loosely by DFT, which in a few left the potential's cell as it was.", "The states at the Fermi level are averaged over about 0.1 eV.", "Our list of phases has no other structure of this formula, so none was compared.", "r²SCAN puts grey tin, the reference for Sn, about 0.1 eV per atom too far below white tin, the metal (against the real difference in Mehl et al., arXiv:2010.07168). So a metal's formation energy can be about 0.1 eV too high for each Sn atom, as our fit to measured intermetallics also finds, with a wide scatter. That changes its energy above the hull only where elemental Sn is a competing phase."], "values": {"formation_energy_eV_per_atom": -0.539, "energy_above_hull_meV_per_atom": 20, "cohesive_energy_eV_per_atom": 3.23, "band_gap_eV": 0.0, "states_at_fermi_level_per_eV_per_atom": 0.61, "unenhanced_sommerfeld_coefficient_mJ_per_K2_per_mol_of_atoms": 1.44, "density_g_per_cm3": 5.05, "volume_Å3_per_atom": 24.74, "magnetic_order": "none", "formation_energy_with_spin_orbit_eV_per_atom": -0.54, "band_gap_with_spin_orbit_eV": 0.0, "states_at_fermi_level_with_spin_orbit_per_eV_per_atom": 0.59, "dimensions_of_bonding": 3, "is_polar": true, "nearest_neighbours_Å": {"Ga–Sn": 2.66, "Mg–Ga": 2.74, "La–Sn": 3.45}, "neighbours": {"La": "4 Sn at 3.45 Å, 4 Ga at 3.47 Å and 8 Mg (4 at 3.68 and 4 at 3.88 Å)", "Mg": "2 Ga at 2.74 Å, 2 Sn at 2.92 Å, 4 Mg at 3.19 Å and 4 La (2 at 3.68 and 2 at 3.88 Å) [distorted cuboctahedron]", "Ga": "1 Sn at 2.66 Å, 4 Mg at 2.74 Å and 4 La at 3.47 Å", "Sn": "1 Ga at 2.66 Å, 4 Mg at 2.92 Å and 4 La at 3.45 Å"}, "lowest_mixture_of_other_formulas": [{"formula": "La4Mg7Sn6", "space_group": "C2/m", "share_of_atoms": 0.425, "formation_energy_eV_per_atom": -0.622, "structure_is_by_analogy": true}, {"formula": "LaMg2Ga2", "space_group": "I4/mmm", "share_of_atoms": 0.312, "formation_energy_eV_per_atom": -0.523, "structure_is_from": "OQMD"}, {"formula": "Mg2Sn", "space_group": "Fm-3m", "share_of_atoms": 0.15, "formation_energy_eV_per_atom": -0.26, "structure_is_from": "the Materials Project"}, {"formula": "LaGa2", "space_group": "P6/mmm", "share_of_atoms": 0.113, "formation_energy_eV_per_atom": -0.819, "structure_is_from": "the Materials Project"}], "energy_above_that_mixture_meV_per_atom": 20}, "structure": {"cell": {"a": 4.516, "c": 12.128}, "sites": [["La", "2a", 0, 0, 0], ["Mg", "4b", 0, 0.5, 0.2394], ["Ga", "2a", 0, 0, 0.6109], ["Sn", "2a", 0, 0, 0.3919]], "relaxed_in": "r²SCAN", "before_relaxation": {"source": "a calculated one from the Open Quantum Materials Database", "space_group": "I4mm", "cell": {"a": 4.512, "c": 12.223}, "sites": [["La", "2a", 0, 0, 0], ["Mg", "4b", 0, 0.5, 0.2394], ["Ga", "2a", 0, 0, 0.6105], ["Sn", "2a", 0, 0, 0.3917]]}}, "notes_on_the_results": {"notes": ["The formation energy is relative to double hcp La, hcp Mg, α-Ga and grey Sn.", "The relaxed crystal is itself among the listed phases, one from OQMD.", "No lower state came from starting with parallel or opposed spins."]}, "run_times": {"relaxation_and_ground_state": ["The learned potential PET-MAD, first guess at the structure, which DFT may not use (5 atoms): 13 s on 4 vCPUs (AMD EPYC).", "r²SCAN single point, 9 runs: from 6 s (5 atoms, 243 k-points, light settings) to 29 s (10 atoms, 128 k-points, spin-polarised, light settings) on 4 vCPUs (AMD EPYC), summing to 2.0 min.", "r²SCAN single point (10 atoms, 144 k-points, spin-polarised, light settings): 12 s on 16 vCPUs (AMD EPYC).", "r²SCAN relaxation (5 atoms, 288 k-points, 5 steps): 12 s on 4 vCPUs (AMD EPYC).", "r²SCAN single point with band energies (5 atoms, 400 k-points, bands at 172 k-points): 18 s on 4 vCPUs (AMD EPYC).", "r²SCAN single point with density of states (5 atoms, 147 k-points, 1,176-point k-mesh for the density of states): 11 s on 4 vCPUs (AMD EPYC).", "r²SCAN+SOC single point with density of states (5 atoms, 147 k-points, 1,176-point k-mesh for the density of states): 13 s on 16 vCPUs (AMD EPYC).", "Together these used 18 vCPU-minutes."]}}